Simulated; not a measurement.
{"formula": "Cs3TiF6", "space_group": "Immm", "property": "relaxed structure and formation energy", "method": {"name": "r²SCAN+U (U = 1.4 eV on Ti)", "program": "dft", "known_error": "On oxides and halides with a U in our tests, it missed measured formation enthalpies by 0.03 eV per atom and volumes by 1% on average. Its competing phases and elements may have used any of our builds. Put on one zero, their energies agreed within 0.13 meV per atom in nine of ten, but about one magnetic run in fifty ended in another state."}, "notes": ["A learned potential took the relaxation's first steps, and DFT finished it. No distortion of lower symmetry was looked for, except any that an order of spins or orbitals brings, so the crystal may be unstable against one.", "The hull is built from a list of measured and predicted phases of these elements, in the same method. Most of those were relaxed by a learned potential and then loosely by DFT, which in a few left the potential's cell as it was.", "The energies of the metals with a U, and of O₂, F₂ and Cl₂, each have a shift that is fitted to measured formation enthalpies.", "In our tests on fluorides of Cr and Co, the method favoured the metal's higher valence by about 0.2 eV per metal atom, which bears on the energy above the hull.", "A label such as Cs1 counts that element's sites, in the structure's order.", "The formation energy is relative to bcc Cs, Ti's fitted energy and F₂'s fitted energy.", "In our tests on five chlorides and bromides, the gap in r²SCAN with a U was up to 1.5 eV too narrow. We have tested no fluoride, whose gap may be several eV too narrow.", "r²SCAN+U can choose the wrong magnetic order, or give one to a crystal that really has none.", "A U can give moments to a compound with one d electron that really has none, as it does the metal SrVO₃, and VO₂, whose ions really pair.", "With a U, an order of the d orbitals can distort a crystal far more than it really does."], "caution": "Some of these results are doubtful; see the notes after them.", "values": {"formation_energy_eV_per_atom": -3.321, "energy_above_hull_meV_per_atom": 0, "band_gap_eV": 1.94, "gap_is_direct": true, "least_direct_gap_eV": 1.94, "density_g_per_cm3": 4.27, "volume_Å3_per_atom": 21.8, "magnetic_order": "ferromagnetic", "kind_of_order_is_decided_in_this_method": false, "net_moment_μB_per_formula_unit": 1.0, "dimensions_of_bonding": 3, "is_polar": false, "nearest_neighbours_Å": {"Ti–F": 1.97, "Cs–F": 2.8}, "neighbours": {"Cs1": "6 F at 2.80 Å [CsF₆ octahedron]", "Cs2": "12 F at 3.31 to 3.48 Å [distorted CsF₁₂ cuboctahedron]", "Ti": "6 F (4 at 1.97 and 2 at 2.01 Å) [TiF₆ octahedron]", "F1": "1 Ti at 2.01 Å and 5 Cs (1 at 2.80, 2 at 3.31 and 2 at 3.48 Å)", "F2": "1 Ti at 1.97 Å and 5 Cs (1 at 2.80, 2 at 3.35 and 2 at 3.47 Å)"}, "lowest_mixture_of_other_formulas": [{"formula": "Cs2TiF5", "space_group": "Pmmm", "share_of_atoms": 0.8, "formation_energy_eV_per_atom": -3.424, "structure_is_from": "Alexandria"}, {"formula": "CsF", "space_group": "Fm-3m", "share_of_atoms": 0.2, "formation_energy_eV_per_atom": -2.867, "structure_is_from": "the Materials Project"}], "energy_above_that_mixture_meV_per_atom": -9}, "structure": {"cell": {"a": 6.588, "b": 6.89, "c": 9.606}, "sites": [["Cs", "2a", 0, 0, 0], ["Cs", "4j", 0.5, 0, 0.2564], ["Ti", "2c", 0.5, 0.5, 0], ["F", "4i", 0, 0, 0.2912], ["F", "8n", 0.2926, 0.2944, 0]], "relaxed_in": "r²SCAN+U (U = 1.4 eV on Ti)", "before_relaxation": {"source": "a calculated one from the Materials Project", "space_group": "Fm-3m", "cell": {"a": 9.528}, "sites": [["Cs", "4a", 0, 0, 0], ["Cs", "8c", 0.25, 0.25, 0.25], ["Ti", "4b", 0.5, 0.5, 0.5], ["F", "24e", 0.2925, 0, 0]]}}, "notes_on_the_results": {"notes": ["The lowest orders that were compared lie within 1 meV per magnetic atom of each other, so in this method the crystal would order only below about 10 K, if at all, unless other pairs of spins couple more strongly.", "The crystal's relaxation began in space group Fm-3m with 10 atoms in the primitive cell, and didn't keep that symmetry.", "No other structure of this formula was found to lie lower.", "The magnetic order is undecided, since the lowest states are too close to rank with confidence.", "Occupations of the d shells' natural orbitals, out of 1 for each spin, with U = 1.4 eV on Ti: Ti, majority 0.99, 0.19, 0.18, 0.10 × 2 and minority 0.18, 0.17, 0.09 × 2, 0.07.", "The electrons with a U may settle in several states, and this is the lowest that a search found in this cell. The orbitals with a U have less symmetry than the starting structure, and the atoms were free to follow.", "The band gap is direct, at the zone-boundary point k = (0, 0, 1). Both edges of the gap belong to the majority spin. Here k is in the reciprocal axes of the conventional cell."]}, "run_times": {"relaxation_and_ground_state": ["The learned potential PET-MAD, first guess at the structure, which DFT may not use (10 atoms): 10 s on 4 vCPUs (Intel Xeon).", "r²SCAN+U single point (10 atoms, 4×4×4 k-mesh, spin-polarised): 23 s on 4 vCPUs (Intel Xeon).", "r²SCAN+U search for the lowest filling of the orbitals, 3 runs (10 atoms, 16 k-points, spin-polarised, light settings): 9 to 92 s each on 4 vCPUs (Intel Xeon), summing to 3.1 min.", "r²SCAN+U single point, 15 runs: from 7 s (10 atoms, 48 k-points, light settings) to 27 s (10 atoms, 192 k-points, spin-polarised) on 4 vCPUs (Intel Xeon), summing to 4.1 min.", "r²SCAN+U single point, 2 runs (20 atoms, spin-polarised): 5 s (32 k-points, light settings) and 23 s (96 k-points) on 16 vCPUs.", "r²SCAN+U relaxation, 4 runs (10 atoms, spin-polarised): from 30 s (48 k-points, 6 steps) to 64 s (48 k-points, 8 steps) on 4 vCPUs (Intel Xeon), summing to 3.0 min.", "r²SCAN+U single point with band energies (10 atoms, 192 k-points, bands at 71 k-points, spin-polarised): 14 s on 16 vCPUs (Intel Xeon).", "r²SCAN+U single point with band energies (10 atoms, 192 k-points, bands at 4 k-points, spin-polarised): 23 s on 4 vCPUs (Intel Xeon).", "Together these used 56 vCPU-minutes."]}}